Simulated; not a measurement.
{"formula": "MgZn3Se4", "space_group": "I-42m", "property": "infrared spectrum", "method": {"name": "r²SCAN, from the harmonic vibrations at Γ and the Born charges", "program": "dft", "known_error": "In our tests of r²SCAN on 200 measured infrared and Raman lines of 41 crystals, half of the frequencies were within 1.6% and nine in ten within 7%, soft ones worst, but no intensity was compared with a measurement."}, "notes": ["By symmetry, the optical modes are 2A1 + 2B1, seen in Raman spectra alone; 4B2 + 6E, seen in both Raman and infrared spectra; and A2, seen in neither.", "The lines are at their harmonic, transverse frequencies. Stability away from Γ wasn't calculated. Intensities are areas, averaged over directions and for a mole of the formula as it's written. A relative one has the largest as 100, and is null where symmetry forbids the line. Brackets give the direction of the field that is absorbed. Only the main shares of the kinetic energy are given. A line with no motion named may still stretch bonds.", "The remaining notes are on the crystal's structure and ground state.", "The gap in r²SCAN is typically 20 to 30% too narrow, by our tests."], "structure": {"cell": {"a": 5.739, "c": 11.465}, "sites": [["Mg", "2a", 0, 0, 0], ["Zn", "2b", 0, 0, 0.5], ["Zn", "4d", 0, 0.5, 0.25], ["Se", "8i", 0.2422, 0.2422, 0.3718]], "relaxed_in": "r²SCAN", "starting_structure": "a calculated one from the Alexandria database"}, "values": {"infrared_active_lines": 10, "strongest_line_cm-1": 199, "its_intensity_km_per_mol": 617, "total_intensity_km_per_mol": 1617, "highest_polar_longitudinal_frequency_cm-1": 315, "lines": [{"frequency_cm-1": 74, "symmetry": "E (⊥ c)", "relative_intensity": 0, "raman_active": true, "kinetic_energy": "Zn 51%, Se 44%"}, {"frequency_cm-1": 82, "symmetry": "B1", "relative_intensity": null, "raman_active": true, "kinetic_energy": "Zn 71%, Se 29%"}, {"frequency_cm-1": 95, "symmetry": "B2 (∥ c)", "relative_intensity": 0, "raman_active": true, "kinetic_energy": "Se 48%, Zn 38%"}, {"frequency_cm-1": 98, "symmetry": "E (⊥ c)", "relative_intensity": 0, "raman_active": true, "kinetic_energy": "Se 50%, Zn 44%"}, {"frequency_cm-1": 173, "symmetry": "A1", "relative_intensity": null, "raman_active": true, "kinetic_energy": "Se 100%"}, {"frequency_cm-1": 176, "symmetry": "A2", "relative_intensity": null, "raman_active": false, "kinetic_energy": "Se 100%"}, {"frequency_cm-1": 185, "symmetry": "E (⊥ c)", "relative_intensity": 6, "raman_active": true, "kinetic_energy": "Zn 82%, Se 16%", "motion": "stretches Zn–Se"}, {"frequency_cm-1": 190, "symmetry": "A1", "relative_intensity": null, "raman_active": true, "kinetic_energy": "Se 100%"}, {"frequency_cm-1": 198, "symmetry": "B2 (∥ c)", "relative_intensity": 32, "raman_active": true, "kinetic_energy": "Zn 76%, Se 24%", "motion": "stretches Zn–Se"}, {"frequency_cm-1": 199, "symmetry": "E (⊥ c)", "relative_intensity": 100, "raman_active": true, "kinetic_energy": "Se 51%, Zn 49%", "motion": "stretches Zn–Se"}, {"frequency_cm-1": 206, "symmetry": "E (⊥ c)", "relative_intensity": 2, "raman_active": true, "kinetic_energy": "Se 63%, Zn 37%", "motion": "stretches Zn–Se"}, {"frequency_cm-1": 211, "symmetry": "B1", "relative_intensity": null, "raman_active": true, "kinetic_energy": "Se 71%, Zn 29%", "motion": "stretches Zn–Se"}, {"frequency_cm-1": 213, "symmetry": "B2 (∥ c)", "relative_intensity": 25, "raman_active": true, "kinetic_energy": "Se 51%, Zn 48%", "motion": "stretches Zn–Se"}, {"frequency_cm-1": 288, "symmetry": "E (⊥ c)", "relative_intensity": 66, "raman_active": true, "kinetic_energy": "Mg 82%, Se 18%", "motion": "stretches Mg–Se"}, {"frequency_cm-1": 295, "symmetry": "B2 (∥ c)", "relative_intensity": 29, "raman_active": true, "kinetic_energy": "Mg 79%, Se 19%", "motion": "stretches Mg–Se"}]}, "ground_state": {"method": "r²SCAN", "program": "dft", "energy_above_hull_meV_per_atom": 11, "magnetic_order": "none"}, "notes_on_the_results": {"notes": ["The Born charges, as means over directions and each element's atoms, are 1.93 for Mg, 2.05 for Zn and −2.02 for Se."]}, "run_times": {"this_property": ["r²SCAN DFPT Γ-point phonons, permittivity and Born charges with their ground state (8 atoms, 75 k-points, 144-point k-mesh for the field's response in a reduced basis): 2.4 min on 16 vCPUs (AMD EPYC)."]}}